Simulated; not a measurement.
{"formula": "SrCuIrO6", "space_group": "C2", "property": "altermagnetism and spin splitting", "method": {"name": "r²SCAN", "program": "dft", "known_error": "Its classing of a given order agreed with a second analysis for all 137 antiferromagnets in our tests, so it is as sure as the calculated order and structure."}, "notes": ["These values belong to the calculated collinear order, which may well not be the real one, and another order would have others.", "In the calculated order, spins are opposed in half of the Ir–Ir pairs at 5.06 Å and in all at 5.27 Å. The real crystal's pattern can be another.", "The values leave out spin–orbit coupling.", "The remaining notes are on the crystal's structure and ground state.", "r²SCAN binds monovalent Cu in oxides too weakly against divalent Cu and the metal, by about 0.1 eV for each Cu atom in our test against measurement. So it makes Cu₂O unstable against CuO and Cu, though the real one is stable.", "The magnetic orders were compared without spin–orbit coupling, which is strong on Ir, and can change which is lowest.", "r²SCAN can choose the wrong magnetic order, or give one to a crystal that really has none."], "caution": "The crystal's structure or ground state is in some doubt; see the notes after the results.", "structure": {"cell": {"a": 5.431, "b": 8.54, "c": 5.273, "beta": 94.79}, "sites": [["Sr", "2a", 0, 0, 0], ["Cu", "2b", 0, 0.6964, 0.5], ["Ir", "2b", 0, 0.3525, 0.5], ["O", "4c", 0.123, 0.5351, 0.6957], ["O", "4c", 0.158, 0.2349, 0.7426], ["O", "4c", 0.1948, 0.8456, 0.673]], "relaxed_in": "r²SCAN", "starting_structure": "a calculated one from the Alexandria database"}, "values": {"is_altermagnet": false, "largest_spin_moment_within_a_sphere_μB": 0.55}, "ground_state": {"method": "r²SCAN", "program": "dft", "energy_above_hull_meV_per_atom": 83, "magnetic_order": "antiferromagnetic"}, "notes_on_the_results": {"notes": ["It isn't an altermagnet, since a translation takes one spin's atoms to the other's, which makes the two spins' bands the same at every k-point. None of the orders that were searched is one.", "The remaining notes are on the crystal's structure and ground state.", "Without a U, the gap in r²SCAN of a compound with moments on an open d shell can be several times too narrow."]}}